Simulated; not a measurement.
{"series": "XPS shifts: pairs of H in oxygen vacancies in amorphous In–Ga–Zn oxide (In:Ga:Zn = 1:1:4)", "what_changes": "the site", "about": "These values are gathered from the members' own records, and the series may have further members that aren't given here. A pair of members is compared in the methods that have both. The methods disagree on it if two put it in opposite orders, each by more than any stated margin, and it's otherwise too close to tell if one is within that margin. Signs are counted likewise. A percentage is null where the mean size is within the margin. Agreement between methods doesn't show that they're right.", "quantities": [{"quantity": "the change from the perfect film in the mean initial-state shift of the O within 4 Å of the defect at charge 0, in eV", "methods_and_checks": ["Plane-wave PAW DFT in VASP 6.6.1, with the potentials In_d, Ga_d_GW, Zn, O and H, at 450 eV, in a periodic amorphous cell of about 72 metal atoms, made self-consistent at the one k-point (¼, ¼, ¼). Each run begins with a rough one in PBEsol, which in a charged cell gives a BRMIX warning, as it starts from neutral atoms. Every run is a single point at a structure that r²SCAN relaxed in our DFT code, in a cell that a learned potential had quenched. A defect's structure is a minimum from a search about one site. It needn't be the lowest there, nor its charge the stable one. The cell has one defect for about 100 O, and a uniform background cancels any charge. Its O are matched to the perfect film's by the least movement, which also names any vacant site, and a distance from the defect is from the nearest of that site and its H. r²SCAN and LAK are meta-GGAs, and HSE06 is a screened hybrid. A shift is a core electron's binding energy, as XPS sees it, less its element's mean in the perfect cell. An initial-state shift has no hole, and is that of the depth of r²SCAN's 1s level, for the metals too. A shift with the hole comes from the cost in total energy of taking an electron from one atom's O 1s, In 3d, Ga 2p or Zn 2p shell and out of the cell, while the valence electrons relax, without spin, and the atoms and the other core electrons are held. That cost less the 1s level's depth is set against its mean over eight O, or two atoms of that metal, drawn at random from the perfect cell, and the difference is added to the initial-state shift. A defect's cell is aligned with the perfect one on the levels of the half of the atoms that lie furthest from the defect. The atoms described are any hydroxyl's O, the nearest metal to any H on metal and, where electrons are trapped, the nearby metal or pair of metals whose spheres gain most s electrons in r²SCAN. Beside an H, those must also match the metals that hold the electrons in our DFT code. If that leaves no O or no metal, the most changed one is added, which is that within 4 Å whose 1s level the defect moves most, up or down. In, Ga and Zn count as bonded to O within 2.65, 2.35 and 2.5 Å, and to H within 2.45, 2.2 and 2.25, and H to O within 1.3. An initial-state shift can have the wrong sign beside a defect: in our first 450 or so defects, r²SCAN's hole added 0.4 to 1.0 eV at a hydroxyl, and took 0.3 to 1.0 eV from a metal with trapped electrons, 0.2 ± 0.1 from a hydride's metal and 0.1 ± 0.2 from an O beside a vacancy. Beside a charged defect that was alone, with no free carriers, the shifts would be roughly 0.2 eV higher for each positive charge and lower for each negative one, which can be 100% of them, and that isn't added. The few drawn atoms leave the zero of the shifts with a hole unsure by about 0.04 eV, or 8% of a shift of 0.5 eV. In five defects' cells, a cutoff of 600 eV or four k-points moved r²SCAN's shifts by at most 0.01 eV, or 2% of their mean size. Between gases, such shifts were within about 5% of those of PySCF with all electrons, though each metal had only two or three gases. No larger cell was tried, and no second code has repeated a film. Against hydroxyls' measured O 1s shifts in eight crystalline hydroxides and oxyhydroxides, r²SCAN's were 14% (0.16 eV) off on average, mostly too small, which passes our bar of 25%. LAK's and HSE06's were 12% off. In amorphous InGaZnO₄, ZnGa₂O₄ and ZnAl₂O₄, seven separations of O 1s from a metal's line, less the same in that metal's own oxide, were 92% (0.23 eV) off in r²SCAN, which misses that bar, though the sources themselves scatter by 0.1 to 0.3 eV. The shifts of metal–metal bonds in GaSe and InSe had the right sign and were 33% too small, but are too few for a test. No shift at a vacancy or a hydride was checked."], "members": [{"member": "cell 1, site 83", "note": "Its form leaves a lasting rearrangement of the film.", "r²SCAN": 0.06}, {"member": "cell 2, site 110", "note": "Its form leaves a lasting rearrangement of the film.", "r²SCAN": -0.06}, {"member": "cell 3, site 145", "r²SCAN": 0.01}, {"member": "cell 4, site 130", "r²SCAN": 0.09}, {"member": "cell 5, site 107", "r²SCAN": -0.01}, {"member": "cell 6, site 118", "r²SCAN": 0.11}]}, {"quantity": "the change from the perfect film in the number of the cell's O with an initial-state shift of over +0.8 eV at charge 0", "methods_and_checks": ["Plane-wave PAW DFT in VASP 6.6.1, with the potentials In_d, Ga_d_GW, Zn, O and H, at 450 eV, in a periodic amorphous cell of about 72 metal atoms, made self-consistent at the one k-point (¼, ¼, ¼). Each run begins with a rough one in PBEsol, which in a charged cell gives a BRMIX warning, as it starts from neutral atoms. Every run is a single point at a structure that r²SCAN relaxed in our DFT code, in a cell that a learned potential had quenched. A defect's structure is a minimum from a search about one site. It needn't be the lowest there, nor its charge the stable one. The cell has one defect for about 100 O, and a uniform background cancels any charge. Its O are matched to the perfect film's by the least movement, which also names any vacant site, and a distance from the defect is from the nearest of that site and its H. r²SCAN and LAK are meta-GGAs, and HSE06 is a screened hybrid. A shift is a core electron's binding energy, as XPS sees it, less its element's mean in the perfect cell. An initial-state shift has no hole, and is that of the depth of r²SCAN's 1s level, for the metals too. A shift with the hole comes from the cost in total energy of taking an electron from one atom's O 1s, In 3d, Ga 2p or Zn 2p shell and out of the cell, while the valence electrons relax, without spin, and the atoms and the other core electrons are held. That cost less the 1s level's depth is set against its mean over eight O, or two atoms of that metal, drawn at random from the perfect cell, and the difference is added to the initial-state shift. A defect's cell is aligned with the perfect one on the levels of the half of the atoms that lie furthest from the defect. The atoms described are any hydroxyl's O, the nearest metal to any H on metal and, where electrons are trapped, the nearby metal or pair of metals whose spheres gain most s electrons in r²SCAN. Beside an H, those must also match the metals that hold the electrons in our DFT code. If that leaves no O or no metal, the most changed one is added, which is that within 4 Å whose 1s level the defect moves most, up or down. In, Ga and Zn count as bonded to O within 2.65, 2.35 and 2.5 Å, and to H within 2.45, 2.2 and 2.25, and H to O within 1.3. An initial-state shift can have the wrong sign beside a defect: in our first 450 or so defects, r²SCAN's hole added 0.4 to 1.0 eV at a hydroxyl, and took 0.3 to 1.0 eV from a metal with trapped electrons, 0.2 ± 0.1 from a hydride's metal and 0.1 ± 0.2 from an O beside a vacancy. Beside a charged defect that was alone, with no free carriers, the shifts would be roughly 0.2 eV higher for each positive charge and lower for each negative one, which can be 100% of them, and that isn't added. The few drawn atoms leave the zero of the shifts with a hole unsure by about 0.04 eV, or 8% of a shift of 0.5 eV. In five defects' cells, a cutoff of 600 eV or four k-points moved r²SCAN's shifts by at most 0.01 eV, or 2% of their mean size. Between gases, such shifts were within about 5% of those of PySCF with all electrons, though each metal had only two or three gases. No larger cell was tried, and no second code has repeated a film. Against hydroxyls' measured O 1s shifts in eight crystalline hydroxides and oxyhydroxides, r²SCAN's were 14% (0.16 eV) off on average, mostly too small, which passes our bar of 25%. LAK's and HSE06's were 12% off. In amorphous InGaZnO₄, ZnGa₂O₄ and ZnAl₂O₄, seven separations of O 1s from a metal's line, less the same in that metal's own oxide, were 92% (0.23 eV) off in r²SCAN, which misses that bar, though the sources themselves scatter by 0.1 to 0.3 eV. The shifts of metal–metal bonds in GaSe and InSe had the right sign and were 33% too small, but are too few for a test. No shift at a vacancy or a hydride was checked."], "members": [{"member": "cell 1, site 83", "note": "Its form leaves a lasting rearrangement of the film.", "r²SCAN": -1.0}, {"member": "cell 2, site 110", "note": "Its form leaves a lasting rearrangement of the film.", "r²SCAN": 0.0}, {"member": "cell 3, site 145", "r²SCAN": 0.0}, {"member": "cell 4, site 130", "r²SCAN": 1.0}, {"member": "cell 5, site 107", "r²SCAN": 0.0}, {"member": "cell 6, site 118", "r²SCAN": 1.0}]}, {"quantity": "the change from the perfect film in the mean initial-state shift of the O other than a hydroxyl's within 4 Å of the defect at charge +2, in eV", "methods_and_checks": ["Plane-wave PAW DFT in VASP 6.6.1, with the potentials In_d, Ga_d_GW, Zn, O and H, at 450 eV, in a periodic amorphous cell of about 72 metal atoms, made self-consistent at the one k-point (¼, ¼, ¼). Each run begins with a rough one in PBEsol, which in a charged cell gives a BRMIX warning, as it starts from neutral atoms. Every run is a single point at a structure that r²SCAN relaxed in our DFT code, in a cell that a learned potential had quenched. A defect's structure is a minimum from a search about one site. It needn't be the lowest there, nor its charge the stable one. The cell has one defect for about 100 O, and a uniform background cancels any charge. Its O are matched to the perfect film's by the least movement, which also names any vacant site, and a distance from the defect is from the nearest of that site and its H. r²SCAN and LAK are meta-GGAs, and HSE06 is a screened hybrid. A shift is a core electron's binding energy, as XPS sees it, less its element's mean in the perfect cell. An initial-state shift has no hole, and is that of the depth of r²SCAN's 1s level, for the metals too. A shift with the hole comes from the cost in total energy of taking an electron from one atom's O 1s, In 3d, Ga 2p or Zn 2p shell and out of the cell, while the valence electrons relax, without spin, and the atoms and the other core electrons are held. That cost less the 1s level's depth is set against its mean over eight O, or two atoms of that metal, drawn at random from the perfect cell, and the difference is added to the initial-state shift. A defect's cell is aligned with the perfect one on the levels of the half of the atoms that lie furthest from the defect. The atoms described are any hydroxyl's O, the nearest metal to any H on metal and, where electrons are trapped, the nearby metal or pair of metals whose spheres gain most s electrons in r²SCAN. Beside an H, those must also match the metals that hold the electrons in our DFT code. If that leaves no O or no metal, the most changed one is added, which is that within 4 Å whose 1s level the defect moves most, up or down. In, Ga and Zn count as bonded to O within 2.65, 2.35 and 2.5 Å, and to H within 2.45, 2.2 and 2.25, and H to O within 1.3. An initial-state shift can have the wrong sign beside a defect: in our first 450 or so defects, r²SCAN's hole added 0.4 to 1.0 eV at a hydroxyl, and took 0.3 to 1.0 eV from a metal with trapped electrons, 0.2 ± 0.1 from a hydride's metal and 0.1 ± 0.2 from an O beside a vacancy. Beside a charged defect that was alone, with no free carriers, the shifts would be roughly 0.2 eV higher for each positive charge and lower for each negative one, which can be 100% of them, and that isn't added. The few drawn atoms leave the zero of the shifts with a hole unsure by about 0.04 eV, or 8% of a shift of 0.5 eV. In five defects' cells, a cutoff of 600 eV or four k-points moved r²SCAN's shifts by at most 0.01 eV, or 2% of their mean size. Between gases, such shifts were within about 5% of those of PySCF with all electrons, though each metal had only two or three gases. No larger cell was tried, and no second code has repeated a film. Against hydroxyls' measured O 1s shifts in eight crystalline hydroxides and oxyhydroxides, r²SCAN's were 14% (0.16 eV) off on average, mostly too small, which passes our bar of 25%. LAK's and HSE06's were 12% off. In amorphous InGaZnO₄, ZnGa₂O₄ and ZnAl₂O₄, seven separations of O 1s from a metal's line, less the same in that metal's own oxide, were 92% (0.23 eV) off in r²SCAN, which misses that bar, though the sources themselves scatter by 0.1 to 0.3 eV. The shifts of metal–metal bonds in GaSe and InSe had the right sign and were 33% too small, but are too few for a test. No shift at a vacancy or a hydride was checked."], "members": [{"member": "cell 1, site 83", "r²SCAN": 0.17}, {"member": "cell 2, site 110", "r²SCAN": 0.05}, {"member": "cell 3, site 145", "r²SCAN": 0.15}, {"member": "cell 4, site 130", "r²SCAN": 0.17}, {"member": "cell 5, site 107", "note": "Its form relaxes to another structure in HSE06.", "r²SCAN": 0.19}, {"member": "cell 6, site 118", "r²SCAN": 0.18}]}, {"quantity": "the change from the perfect film in the number of the cell's O other than a hydroxyl's with an initial-state shift of over +0.8 eV at charge +2", "methods_and_checks": ["Plane-wave PAW DFT in VASP 6.6.1, with the potentials In_d, Ga_d_GW, Zn, O and H, at 450 eV, in a periodic amorphous cell of about 72 metal atoms, made self-consistent at the one k-point (¼, ¼, ¼). Each run begins with a rough one in PBEsol, which in a charged cell gives a BRMIX warning, as it starts from neutral atoms. Every run is a single point at a structure that r²SCAN relaxed in our DFT code, in a cell that a learned potential had quenched. A defect's structure is a minimum from a search about one site. It needn't be the lowest there, nor its charge the stable one. The cell has one defect for about 100 O, and a uniform background cancels any charge. Its O are matched to the perfect film's by the least movement, which also names any vacant site, and a distance from the defect is from the nearest of that site and its H. r²SCAN and LAK are meta-GGAs, and HSE06 is a screened hybrid. A shift is a core electron's binding energy, as XPS sees it, less its element's mean in the perfect cell. An initial-state shift has no hole, and is that of the depth of r²SCAN's 1s level, for the metals too. A shift with the hole comes from the cost in total energy of taking an electron from one atom's O 1s, In 3d, Ga 2p or Zn 2p shell and out of the cell, while the valence electrons relax, without spin, and the atoms and the other core electrons are held. That cost less the 1s level's depth is set against its mean over eight O, or two atoms of that metal, drawn at random from the perfect cell, and the difference is added to the initial-state shift. A defect's cell is aligned with the perfect one on the levels of the half of the atoms that lie furthest from the defect. The atoms described are any hydroxyl's O, the nearest metal to any H on metal and, where electrons are trapped, the nearby metal or pair of metals whose spheres gain most s electrons in r²SCAN. Beside an H, those must also match the metals that hold the electrons in our DFT code. If that leaves no O or no metal, the most changed one is added, which is that within 4 Å whose 1s level the defect moves most, up or down. In, Ga and Zn count as bonded to O within 2.65, 2.35 and 2.5 Å, and to H within 2.45, 2.2 and 2.25, and H to O within 1.3. An initial-state shift can have the wrong sign beside a defect: in our first 450 or so defects, r²SCAN's hole added 0.4 to 1.0 eV at a hydroxyl, and took 0.3 to 1.0 eV from a metal with trapped electrons, 0.2 ± 0.1 from a hydride's metal and 0.1 ± 0.2 from an O beside a vacancy. Beside a charged defect that was alone, with no free carriers, the shifts would be roughly 0.2 eV higher for each positive charge and lower for each negative one, which can be 100% of them, and that isn't added. The few drawn atoms leave the zero of the shifts with a hole unsure by about 0.04 eV, or 8% of a shift of 0.5 eV. In five defects' cells, a cutoff of 600 eV or four k-points moved r²SCAN's shifts by at most 0.01 eV, or 2% of their mean size. Between gases, such shifts were within about 5% of those of PySCF with all electrons, though each metal had only two or three gases. No larger cell was tried, and no second code has repeated a film. Against hydroxyls' measured O 1s shifts in eight crystalline hydroxides and oxyhydroxides, r²SCAN's were 14% (0.16 eV) off on average, mostly too small, which passes our bar of 25%. LAK's and HSE06's were 12% off. In amorphous InGaZnO₄, ZnGa₂O₄ and ZnAl₂O₄, seven separations of O 1s from a metal's line, less the same in that metal's own oxide, were 92% (0.23 eV) off in r²SCAN, which misses that bar, though the sources themselves scatter by 0.1 to 0.3 eV. The shifts of metal–metal bonds in GaSe and InSe had the right sign and were 33% too small, but are too few for a test. No shift at a vacancy or a hydride was checked."], "members": [{"member": "cell 1, site 83", "r²SCAN": -1.0}, {"member": "cell 2, site 110", "r²SCAN": 0.0}, {"member": "cell 3, site 145", "r²SCAN": 1.0}, {"member": "cell 4, site 130", "r²SCAN": 3.0}, {"member": "cell 5, site 107", "note": "Its form relaxes to another structure in HSE06.", "r²SCAN": 1.0}, {"member": "cell 6, site 118", "r²SCAN": 1.0}]}, {"quantity": "the Ga 2p shift of the nearest metal to an H on metal at charge 0, with the hole, in eV", "methods_and_checks": ["Plane-wave PAW DFT in VASP 6.6.1, with the potentials In_d, Ga_d_GW, Zn, O and H, at 450 eV, in a periodic amorphous cell of about 72 metal atoms, made self-consistent at the one k-point (¼, ¼, ¼). Each run begins with a rough one in PBEsol, which in a charged cell gives a BRMIX warning, as it starts from neutral atoms. Every run is a single point at a structure that r²SCAN relaxed in our DFT code, in a cell that a learned potential had quenched. A defect's structure is a minimum from a search about one site. It needn't be the lowest there, nor its charge the stable one. The cell has one defect for about 100 O, and a uniform background cancels any charge. Its O are matched to the perfect film's by the least movement, which also names any vacant site, and a distance from the defect is from the nearest of that site and its H. r²SCAN and LAK are meta-GGAs, and HSE06 is a screened hybrid. A shift is a core electron's binding energy, as XPS sees it, less its element's mean in the perfect cell. An initial-state shift has no hole, and is that of the depth of r²SCAN's 1s level, for the metals too. A shift with the hole comes from the cost in total energy of taking an electron from one atom's O 1s, In 3d, Ga 2p or Zn 2p shell and out of the cell, while the valence electrons relax, without spin, and the atoms and the other core electrons are held. That cost less the 1s level's depth is set against its mean over eight O, or two atoms of that metal, drawn at random from the perfect cell, and the difference is added to the initial-state shift. A defect's cell is aligned with the perfect one on the levels of the half of the atoms that lie furthest from the defect. The atoms described are any hydroxyl's O, the nearest metal to any H on metal and, where electrons are trapped, the nearby metal or pair of metals whose spheres gain most s electrons in r²SCAN. Beside an H, those must also match the metals that hold the electrons in our DFT code. If that leaves no O or no metal, the most changed one is added, which is that within 4 Å whose 1s level the defect moves most, up or down. In, Ga and Zn count as bonded to O within 2.65, 2.35 and 2.5 Å, and to H within 2.45, 2.2 and 2.25, and H to O within 1.3. An initial-state shift can have the wrong sign beside a defect: in our first 450 or so defects, r²SCAN's hole added 0.4 to 1.0 eV at a hydroxyl, and took 0.3 to 1.0 eV from a metal with trapped electrons, 0.2 ± 0.1 from a hydride's metal and 0.1 ± 0.2 from an O beside a vacancy. Beside a charged defect that was alone, with no free carriers, the shifts would be roughly 0.2 eV higher for each positive charge and lower for each negative one, which can be 100% of them, and that isn't added. The few drawn atoms leave the zero of the shifts with a hole unsure by about 0.04 eV, or 8% of a shift of 0.5 eV. In five defects' cells, a cutoff of 600 eV or four k-points moved r²SCAN's shifts by at most 0.01 eV, or 2% of their mean size. Between gases, such shifts were within about 5% of those of PySCF with all electrons, though each metal had only two or three gases. No larger cell was tried, and no second code has repeated a film. Against hydroxyls' measured O 1s shifts in eight crystalline hydroxides and oxyhydroxides, r²SCAN's were 14% (0.16 eV) off on average, mostly too small, which passes our bar of 25%. LAK's and HSE06's were 12% off. In amorphous InGaZnO₄, ZnGa₂O₄ and ZnAl₂O₄, seven separations of O 1s from a metal's line, less the same in that metal's own oxide, were 92% (0.23 eV) off in r²SCAN, which misses that bar, though the sources themselves scatter by 0.1 to 0.3 eV. The shifts of metal–metal bonds in GaSe and InSe had the right sign and were 33% too small, but are too few for a test. No shift at a vacancy or a hydride was checked."], "members": [{"member": "cell 1, site 83, Ga 17 (3 O and 1 H)", "note": "Its form leaves a lasting rearrangement of the film.", "r²SCAN": -0.14, "LAK": -0.15, "HSE06": -0.14}, {"member": "cell 1, site 83, Ga 21 (3 O and 1 H)", "note": "Its form leaves a lasting rearrangement of the film.", "r²SCAN": 0.1, "LAK": 0.1, "HSE06": 0.12}, {"member": "cell 3, site 145, Ga 12 (3 O and 1 H)", "r²SCAN": 0.44, "LAK": 0.43, "HSE06": 0.5}, {"member": "cell 5, site 107, Ga 15 (3 O and 1 H)", "LAK": 0.34, "HSE06": 0.34}]}, {"quantity": "the Ga 2p shift of the nearest metal to an H on metal at charge +2, with the hole, in eV", "methods_and_checks": ["Plane-wave PAW DFT in VASP 6.6.1, with the potentials In_d, Ga_d_GW, Zn, O and H, at 450 eV, in a periodic amorphous cell of about 72 metal atoms, made self-consistent at the one k-point (¼, ¼, ¼). Each run begins with a rough one in PBEsol, which in a charged cell gives a BRMIX warning, as it starts from neutral atoms. Every run is a single point at a structure that r²SCAN relaxed in our DFT code, in a cell that a learned potential had quenched. A defect's structure is a minimum from a search about one site. It needn't be the lowest there, nor its charge the stable one. The cell has one defect for about 100 O, and a uniform background cancels any charge. Its O are matched to the perfect film's by the least movement, which also names any vacant site, and a distance from the defect is from the nearest of that site and its H. r²SCAN and LAK are meta-GGAs, and HSE06 is a screened hybrid. A shift is a core electron's binding energy, as XPS sees it, less its element's mean in the perfect cell. An initial-state shift has no hole, and is that of the depth of r²SCAN's 1s level, for the metals too. A shift with the hole comes from the cost in total energy of taking an electron from one atom's O 1s, In 3d, Ga 2p or Zn 2p shell and out of the cell, while the valence electrons relax, without spin, and the atoms and the other core electrons are held. That cost less the 1s level's depth is set against its mean over eight O, or two atoms of that metal, drawn at random from the perfect cell, and the difference is added to the initial-state shift. A defect's cell is aligned with the perfect one on the levels of the half of the atoms that lie furthest from the defect. The atoms described are any hydroxyl's O, the nearest metal to any H on metal and, where electrons are trapped, the nearby metal or pair of metals whose spheres gain most s electrons in r²SCAN. Beside an H, those must also match the metals that hold the electrons in our DFT code. If that leaves no O or no metal, the most changed one is added, which is that within 4 Å whose 1s level the defect moves most, up or down. In, Ga and Zn count as bonded to O within 2.65, 2.35 and 2.5 Å, and to H within 2.45, 2.2 and 2.25, and H to O within 1.3. An initial-state shift can have the wrong sign beside a defect: in our first 450 or so defects, r²SCAN's hole added 0.4 to 1.0 eV at a hydroxyl, and took 0.3 to 1.0 eV from a metal with trapped electrons, 0.2 ± 0.1 from a hydride's metal and 0.1 ± 0.2 from an O beside a vacancy. Beside a charged defect that was alone, with no free carriers, the shifts would be roughly 0.2 eV higher for each positive charge and lower for each negative one, which can be 100% of them, and that isn't added. The few drawn atoms leave the zero of the shifts with a hole unsure by about 0.04 eV, or 8% of a shift of 0.5 eV. In five defects' cells, a cutoff of 600 eV or four k-points moved r²SCAN's shifts by at most 0.01 eV, or 2% of their mean size. Between gases, such shifts were within about 5% of those of PySCF with all electrons, though each metal had only two or three gases. No larger cell was tried, and no second code has repeated a film. Against hydroxyls' measured O 1s shifts in eight crystalline hydroxides and oxyhydroxides, r²SCAN's were 14% (0.16 eV) off on average, mostly too small, which passes our bar of 25%. LAK's and HSE06's were 12% off. In amorphous InGaZnO₄, ZnGa₂O₄ and ZnAl₂O₄, seven separations of O 1s from a metal's line, less the same in that metal's own oxide, were 92% (0.23 eV) off in r²SCAN, which misses that bar, though the sources themselves scatter by 0.1 to 0.3 eV. The shifts of metal–metal bonds in GaSe and InSe had the right sign and were 33% too small, but are too few for a test. No shift at a vacancy or a hydride was checked."], "members": [{"member": "cell 1, site 83, Ga 17 (3 O and 1 H)", "r²SCAN": 0.41, "LAK": 0.41}, {"member": "cell 3, site 145, Ga 12 (3 O and 1 H)", "r²SCAN": 0.52, "LAK": 0.52, "HSE06": 0.56}, {"member": "cell 5, site 107, Ga 15 (3 O and 1 H)", "note": "Its form relaxes to another structure in HSE06.", "r²SCAN": 0.42, "LAK": 0.43}]}, {"quantity": "the O 1s shift of a hydroxyl's O at charge +2, with the hole, in eV", "methods_and_checks": ["Plane-wave PAW DFT in VASP 6.6.1, with the potentials In_d, Ga_d_GW, Zn, O and H, at 450 eV, in a periodic amorphous cell of about 72 metal atoms, made self-consistent at the one k-point (¼, ¼, ¼). Each run begins with a rough one in PBEsol, which in a charged cell gives a BRMIX warning, as it starts from neutral atoms. Every run is a single point at a structure that r²SCAN relaxed in our DFT code, in a cell that a learned potential had quenched. A defect's structure is a minimum from a search about one site. It needn't be the lowest there, nor its charge the stable one. The cell has one defect for about 100 O, and a uniform background cancels any charge. Its O are matched to the perfect film's by the least movement, which also names any vacant site, and a distance from the defect is from the nearest of that site and its H. r²SCAN and LAK are meta-GGAs, and HSE06 is a screened hybrid. A shift is a core electron's binding energy, as XPS sees it, less its element's mean in the perfect cell. An initial-state shift has no hole, and is that of the depth of r²SCAN's 1s level, for the metals too. A shift with the hole comes from the cost in total energy of taking an electron from one atom's O 1s, In 3d, Ga 2p or Zn 2p shell and out of the cell, while the valence electrons relax, without spin, and the atoms and the other core electrons are held. That cost less the 1s level's depth is set against its mean over eight O, or two atoms of that metal, drawn at random from the perfect cell, and the difference is added to the initial-state shift. A defect's cell is aligned with the perfect one on the levels of the half of the atoms that lie furthest from the defect. The atoms described are any hydroxyl's O, the nearest metal to any H on metal and, where electrons are trapped, the nearby metal or pair of metals whose spheres gain most s electrons in r²SCAN. Beside an H, those must also match the metals that hold the electrons in our DFT code. If that leaves no O or no metal, the most changed one is added, which is that within 4 Å whose 1s level the defect moves most, up or down. In, Ga and Zn count as bonded to O within 2.65, 2.35 and 2.5 Å, and to H within 2.45, 2.2 and 2.25, and H to O within 1.3. An initial-state shift can have the wrong sign beside a defect: in our first 450 or so defects, r²SCAN's hole added 0.4 to 1.0 eV at a hydroxyl, and took 0.3 to 1.0 eV from a metal with trapped electrons, 0.2 ± 0.1 from a hydride's metal and 0.1 ± 0.2 from an O beside a vacancy. Beside a charged defect that was alone, with no free carriers, the shifts would be roughly 0.2 eV higher for each positive charge and lower for each negative one, which can be 100% of them, and that isn't added. The few drawn atoms leave the zero of the shifts with a hole unsure by about 0.04 eV, or 8% of a shift of 0.5 eV. In five defects' cells, a cutoff of 600 eV or four k-points moved r²SCAN's shifts by at most 0.01 eV, or 2% of their mean size. Between gases, such shifts were within about 5% of those of PySCF with all electrons, though each metal had only two or three gases. No larger cell was tried, and no second code has repeated a film. Against hydroxyls' measured O 1s shifts in eight crystalline hydroxides and oxyhydroxides, r²SCAN's were 14% (0.16 eV) off on average, mostly too small, which passes our bar of 25%. LAK's and HSE06's were 12% off. In amorphous InGaZnO₄, ZnGa₂O₄ and ZnAl₂O₄, seven separations of O 1s from a metal's line, less the same in that metal's own oxide, were 92% (0.23 eV) off in r²SCAN, which misses that bar, though the sources themselves scatter by 0.1 to 0.3 eV. The shifts of metal–metal bonds in GaSe and InSe had the right sign and were 33% too small, but are too few for a test. No shift at a vacancy or a hydride was checked."], "members": [{"member": "cell 1, site 83, O 114 (InZn2)", "r²SCAN": 0.85, "LAK": 0.99, "HSE06": 0.86}, {"member": "cell 2, site 110, O 115 (Zn3)", "r²SCAN": 1.67, "LAK": 1.82, "HSE06": 1.7}, {"member": "cell 3, site 145, O 153 (Zn3)", "r²SCAN": 1.75, "LAK": 1.88, "HSE06": 1.79}, {"r²SCAN": 1.47, "LAK": 1.6, "HSE06": 1.51}, {"member": "cell 5, site 107, O 146 (InZn2)", "note": "Its form relaxes to another structure in HSE06.", "r²SCAN": 1.93, "LAK": 2.07, "HSE06": 1.99}, {"member": "cell 6, site 118, O 143 (In2Zn)", "r²SCAN": 0.86, "LAK": 1.0, "HSE06": 0.86}], "agreement": {"margin": 0.05, "all methods": {"on_each_member's_sign": {"agree": 6, "disagree": 0}, "on_each_pair's_order": {"agree": 14, "disagree": 0, "too_close_to_tell": 1}}, "LAK against r²SCAN": {"on_each_member's_sign": {"agree": 6, "disagree": 0}, "on_each_pair's_order": {"agree": 14, "disagree": 0, "too_close_to_tell": 1}, "mean_difference": 0.138, "mean_absolute_difference_as_percent_of_the_mean_size": 9.7, "mean_absolute_difference_in_changes_between_members_as_percent_of_their_mean_size": 1.6}, "HSE06 against r²SCAN": {"on_each_member's_sign": {"agree": 6, "disagree": 0}, "on_each_pair's_order": {"agree": 14, "disagree": 0, "too_close_to_tell": 1}, "mean_difference": 0.03, "mean_absolute_difference_as_percent_of_the_mean_size": 2.1, "mean_absolute_difference_in_changes_between_members_as_percent_of_their_mean_size": 4.8}}}, {"quantity": "the O 1s shift of the most changed O within 4 Å at charge 0, with the hole, in eV", "methods_and_checks": ["Plane-wave PAW DFT in VASP 6.6.1, with the potentials In_d, Ga_d_GW, Zn, O and H, at 450 eV, in a periodic amorphous cell of about 72 metal atoms, made self-consistent at the one k-point (¼, ¼, ¼). Each run begins with a rough one in PBEsol, which in a charged cell gives a BRMIX warning, as it starts from neutral atoms. Every run is a single point at a structure that r²SCAN relaxed in our DFT code, in a cell that a learned potential had quenched. A defect's structure is a minimum from a search about one site. It needn't be the lowest there, nor its charge the stable one. The cell has one defect for about 100 O, and a uniform background cancels any charge. Its O are matched to the perfect film's by the least movement, which also names any vacant site, and a distance from the defect is from the nearest of that site and its H. r²SCAN and LAK are meta-GGAs, and HSE06 is a screened hybrid. A shift is a core electron's binding energy, as XPS sees it, less its element's mean in the perfect cell. An initial-state shift has no hole, and is that of the depth of r²SCAN's 1s level, for the metals too. A shift with the hole comes from the cost in total energy of taking an electron from one atom's O 1s, In 3d, Ga 2p or Zn 2p shell and out of the cell, while the valence electrons relax, without spin, and the atoms and the other core electrons are held. That cost less the 1s level's depth is set against its mean over eight O, or two atoms of that metal, drawn at random from the perfect cell, and the difference is added to the initial-state shift. A defect's cell is aligned with the perfect one on the levels of the half of the atoms that lie furthest from the defect. The atoms described are any hydroxyl's O, the nearest metal to any H on metal and, where electrons are trapped, the nearby metal or pair of metals whose spheres gain most s electrons in r²SCAN. Beside an H, those must also match the metals that hold the electrons in our DFT code. If that leaves no O or no metal, the most changed one is added, which is that within 4 Å whose 1s level the defect moves most, up or down. In, Ga and Zn count as bonded to O within 2.65, 2.35 and 2.5 Å, and to H within 2.45, 2.2 and 2.25, and H to O within 1.3. An initial-state shift can have the wrong sign beside a defect: in our first 450 or so defects, r²SCAN's hole added 0.4 to 1.0 eV at a hydroxyl, and took 0.3 to 1.0 eV from a metal with trapped electrons, 0.2 ± 0.1 from a hydride's metal and 0.1 ± 0.2 from an O beside a vacancy. Beside a charged defect that was alone, with no free carriers, the shifts would be roughly 0.2 eV higher for each positive charge and lower for each negative one, which can be 100% of them, and that isn't added. The few drawn atoms leave the zero of the shifts with a hole unsure by about 0.04 eV, or 8% of a shift of 0.5 eV. In five defects' cells, a cutoff of 600 eV or four k-points moved r²SCAN's shifts by at most 0.01 eV, or 2% of their mean size. Between gases, such shifts were within about 5% of those of PySCF with all electrons, though each metal had only two or three gases. No larger cell was tried, and no second code has repeated a film. Against hydroxyls' measured O 1s shifts in eight crystalline hydroxides and oxyhydroxides, r²SCAN's were 14% (0.16 eV) off on average, mostly too small, which passes our bar of 25%. LAK's and HSE06's were 12% off. In amorphous InGaZnO₄, ZnGa₂O₄ and ZnAl₂O₄, seven separations of O 1s from a metal's line, less the same in that metal's own oxide, were 92% (0.23 eV) off in r²SCAN, which misses that bar, though the sources themselves scatter by 0.1 to 0.3 eV. The shifts of metal–metal bonds in GaSe and InSe had the right sign and were 33% too small, but are too few for a test. No shift at a vacancy or a hydride was checked."], "members": [{"member": "cell 1, site 83, O 78 (In2GaZn)", "note": "Its form leaves a lasting rearrangement of the film.", "r²SCAN": -0.14, "LAK": -0.12, "HSE06": -0.14}, {"member": "cell 2, site 110, O 115 (Zn4)", "note": "Its form leaves a lasting rearrangement of the film.", "r²SCAN": 0.02, "LAK": 0.02, "HSE06": 0.0}, {"member": "cell 3, site 145, O 116 (InGaZn)", "r²SCAN": -0.41, "LAK": -0.41}, {"member": "cell 5, site 107, O 140 (Zn4)", "r²SCAN": -0.01, "LAK": -0.04, "HSE06": -0.02}, {"member": "cell 6, site 118, O 84 (InGa2Zn)", "r²SCAN": 0.6, "LAK": 0.62, "HSE06": 0.63}]}, {"quantity": "the Zn 2p shift of the nearest metal to an H on metal at charge 0, with the hole, in eV", "methods_and_checks": ["Plane-wave PAW DFT in VASP 6.6.1, with the potentials In_d, Ga_d_GW, Zn, O and H, at 450 eV, in a periodic amorphous cell of about 72 metal atoms, made self-consistent at the one k-point (¼, ¼, ¼). Each run begins with a rough one in PBEsol, which in a charged cell gives a BRMIX warning, as it starts from neutral atoms. Every run is a single point at a structure that r²SCAN relaxed in our DFT code, in a cell that a learned potential had quenched. A defect's structure is a minimum from a search about one site. It needn't be the lowest there, nor its charge the stable one. The cell has one defect for about 100 O, and a uniform background cancels any charge. Its O are matched to the perfect film's by the least movement, which also names any vacant site, and a distance from the defect is from the nearest of that site and its H. r²SCAN and LAK are meta-GGAs, and HSE06 is a screened hybrid. A shift is a core electron's binding energy, as XPS sees it, less its element's mean in the perfect cell. An initial-state shift has no hole, and is that of the depth of r²SCAN's 1s level, for the metals too. A shift with the hole comes from the cost in total energy of taking an electron from one atom's O 1s, In 3d, Ga 2p or Zn 2p shell and out of the cell, while the valence electrons relax, without spin, and the atoms and the other core electrons are held. That cost less the 1s level's depth is set against its mean over eight O, or two atoms of that metal, drawn at random from the perfect cell, and the difference is added to the initial-state shift. A defect's cell is aligned with the perfect one on the levels of the half of the atoms that lie furthest from the defect. The atoms described are any hydroxyl's O, the nearest metal to any H on metal and, where electrons are trapped, the nearby metal or pair of metals whose spheres gain most s electrons in r²SCAN. Beside an H, those must also match the metals that hold the electrons in our DFT code. If that leaves no O or no metal, the most changed one is added, which is that within 4 Å whose 1s level the defect moves most, up or down. In, Ga and Zn count as bonded to O within 2.65, 2.35 and 2.5 Å, and to H within 2.45, 2.2 and 2.25, and H to O within 1.3. An initial-state shift can have the wrong sign beside a defect: in our first 450 or so defects, r²SCAN's hole added 0.4 to 1.0 eV at a hydroxyl, and took 0.3 to 1.0 eV from a metal with trapped electrons, 0.2 ± 0.1 from a hydride's metal and 0.1 ± 0.2 from an O beside a vacancy. Beside a charged defect that was alone, with no free carriers, the shifts would be roughly 0.2 eV higher for each positive charge and lower for each negative one, which can be 100% of them, and that isn't added. The few drawn atoms leave the zero of the shifts with a hole unsure by about 0.04 eV, or 8% of a shift of 0.5 eV. In five defects' cells, a cutoff of 600 eV or four k-points moved r²SCAN's shifts by at most 0.01 eV, or 2% of their mean size. Between gases, such shifts were within about 5% of those of PySCF with all electrons, though each metal had only two or three gases. No larger cell was tried, and no second code has repeated a film. Against hydroxyls' measured O 1s shifts in eight crystalline hydroxides and oxyhydroxides, r²SCAN's were 14% (0.16 eV) off on average, mostly too small, which passes our bar of 25%. LAK's and HSE06's were 12% off. In amorphous InGaZnO₄, ZnGa₂O₄ and ZnAl₂O₄, seven separations of O 1s from a metal's line, less the same in that metal's own oxide, were 92% (0.23 eV) off in r²SCAN, which misses that bar, though the sources themselves scatter by 0.1 to 0.3 eV. The shifts of metal–metal bonds in GaSe and InSe had the right sign and were 33% too small, but are too few for a test. No shift at a vacancy or a hydride was checked."], "members": [{"member": "cell 2, site 110, Zn 27 (3 O and 1 H)", "note": "Its form leaves a lasting rearrangement of the film.", "r²SCAN": -0.18, "LAK": -0.22, "HSE06": -0.21}, {"member": "cell 2, site 110, Zn 66 (3 O and 1 H)", "note": "Its form leaves a lasting rearrangement of the film.", "r²SCAN": -0.01, "LAK": -0.05, "HSE06": -0.04}, {"member": "cell 3, site 145, Zn 68 (3 O and 1 H)", "r²SCAN": 0.48, "LAK": 0.46, "HSE06": 0.48}, {"r²SCAN": 0.4}, {"HSE06": 0.3}, {"member": "cell 6, site 118, Zn 53 (4 O and 1 H)", "LAK": 0.34, "HSE06": 0.34}, {"member": "cell 6, site 118, Zn 62 (3 O and 1 H)", "r²SCAN": 0.3, "LAK": 0.28}]}, {"quantity": "the Zn 2p shift of the nearest metal to an H on metal at charge +2, with the hole, in eV", "methods_and_checks": ["Plane-wave PAW DFT in VASP 6.6.1, with the potentials In_d, Ga_d_GW, Zn, O and H, at 450 eV, in a periodic amorphous cell of about 72 metal atoms, made self-consistent at the one k-point (¼, ¼, ¼). Each run begins with a rough one in PBEsol, which in a charged cell gives a BRMIX warning, as it starts from neutral atoms. Every run is a single point at a structure that r²SCAN relaxed in our DFT code, in a cell that a learned potential had quenched. A defect's structure is a minimum from a search about one site. It needn't be the lowest there, nor its charge the stable one. The cell has one defect for about 100 O, and a uniform background cancels any charge. Its O are matched to the perfect film's by the least movement, which also names any vacant site, and a distance from the defect is from the nearest of that site and its H. r²SCAN and LAK are meta-GGAs, and HSE06 is a screened hybrid. A shift is a core electron's binding energy, as XPS sees it, less its element's mean in the perfect cell. An initial-state shift has no hole, and is that of the depth of r²SCAN's 1s level, for the metals too. A shift with the hole comes from the cost in total energy of taking an electron from one atom's O 1s, In 3d, Ga 2p or Zn 2p shell and out of the cell, while the valence electrons relax, without spin, and the atoms and the other core electrons are held. That cost less the 1s level's depth is set against its mean over eight O, or two atoms of that metal, drawn at random from the perfect cell, and the difference is added to the initial-state shift. A defect's cell is aligned with the perfect one on the levels of the half of the atoms that lie furthest from the defect. The atoms described are any hydroxyl's O, the nearest metal to any H on metal and, where electrons are trapped, the nearby metal or pair of metals whose spheres gain most s electrons in r²SCAN. Beside an H, those must also match the metals that hold the electrons in our DFT code. If that leaves no O or no metal, the most changed one is added, which is that within 4 Å whose 1s level the defect moves most, up or down. In, Ga and Zn count as bonded to O within 2.65, 2.35 and 2.5 Å, and to H within 2.45, 2.2 and 2.25, and H to O within 1.3. An initial-state shift can have the wrong sign beside a defect: in our first 450 or so defects, r²SCAN's hole added 0.4 to 1.0 eV at a hydroxyl, and took 0.3 to 1.0 eV from a metal with trapped electrons, 0.2 ± 0.1 from a hydride's metal and 0.1 ± 0.2 from an O beside a vacancy. Beside a charged defect that was alone, with no free carriers, the shifts would be roughly 0.2 eV higher for each positive charge and lower for each negative one, which can be 100% of them, and that isn't added. The few drawn atoms leave the zero of the shifts with a hole unsure by about 0.04 eV, or 8% of a shift of 0.5 eV. In five defects' cells, a cutoff of 600 eV or four k-points moved r²SCAN's shifts by at most 0.01 eV, or 2% of their mean size. Between gases, such shifts were within about 5% of those of PySCF with all electrons, though each metal had only two or three gases. No larger cell was tried, and no second code has repeated a film. Against hydroxyls' measured O 1s shifts in eight crystalline hydroxides and oxyhydroxides, r²SCAN's were 14% (0.16 eV) off on average, mostly too small, which passes our bar of 25%. LAK's and HSE06's were 12% off. In amorphous InGaZnO₄, ZnGa₂O₄ and ZnAl₂O₄, seven separations of O 1s from a metal's line, less the same in that metal's own oxide, were 92% (0.23 eV) off in r²SCAN, which misses that bar, though the sources themselves scatter by 0.1 to 0.3 eV. The shifts of metal–metal bonds in GaSe and InSe had the right sign and were 33% too small, but are too few for a test. No shift at a vacancy or a hydride was checked."], "members": [{"member": "cell 2, site 110, Zn 27 (3 O and 1 H)", "r²SCAN": 0.28, "LAK": 0.27, "HSE06": 0.27}, {"r²SCAN": 0.2, "LAK": 0.13, "HSE06": 0.17}, {"member": "cell 6, site 118, Zn 53 (4 O and 1 H)", "r²SCAN": 0.55, "LAK": 0.59, "HSE06": 0.58}], "agreement": {"margin": 0.05, "all methods": {"on_each_member's_sign": {"agree": 3, "disagree": 0}, "on_each_pair's_order": {"agree": 3, "disagree": 0}}, "LAK against r²SCAN": {"on_each_member's_sign": {"agree": 3, "disagree": 0}, "on_each_pair's_order": {"agree": 3, "disagree": 0}, "mean_difference": -0.0133, "mean_absolute_difference_as_percent_of_the_mean_size": 11.7, "mean_absolute_difference_in_changes_between_members_as_percent_of_their_mean_size": 31.4}, "HSE06 against r²SCAN": {"on_each_member's_sign": {"agree": 3, "disagree": 0}, "on_each_pair's_order": {"agree": 3, "disagree": 0}, "mean_difference": -0.00333, "mean_absolute_difference_as_percent_of_the_mean_size": 6.8, "mean_absolute_difference_in_changes_between_members_as_percent_of_their_mean_size": 17.1}}}]}